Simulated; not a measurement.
{"formula": "CaMg(AsO4)F", "space_group": "C2/c", "property": "point defect", "of": {"defect": "S on F's site"}, "method": {"name": "r²SCAN supercell at one k-point, searched from several starting structures in PBEsol, relaxed in VASP, given its energies by single points in our DFT code, corrected for its size, and set against HSE06's band edges", "program": "VASP 6.6.1 for the supercells' structures, with our DFT code for their energies, our DFT code for the band edges and the permittivity, and pydefect 0.10.1 for the correction", "known_error": "Twenty-four acceptors' levels were 0.26 eV from measured ones on average, and mostly too deep; formation energies were 0.5 eV off for Schottky and Frenkel pairs, nearly all in halides, and a like calculation of neutral oxygen vacancies was 0.8 eV off. All those tests but the oxygen vacancies' had VASP's energies for the supercells, and not our DFT code's. The cells weren't relaxed again in our DFT code, which would usually change the energies only slightly. A capture's relaxation and emission peak are more sensitive to that."}, "notes": ["Charges from +3 to −1 were calculated, in a supercell of 80 atoms whose images lie 10.0 Å apart. There, at one mean-value k-point, away from Γ, VASP relaxed twelve defect structures with PBEsol, and then, with r²SCAN, the best at each charge that the defect held. A relaxation stops, often at its first step in the second functional, once it is predicted to gain under 4 meV more in the first or 8 meV in the second, and that gain is counted. One that runs out of steps may have up to 50 meV left. The size correction (after Kumagai and Oba) uses a static permittivity of 7.9 to 15.1 by axis.", "The remaining notes are on the crystal's structure and ground state.", "The gap in r²SCAN is typically 20 to 30% too narrow, by our tests."], "caution": "Some of these results are doubtful; see the notes after them.", "values": {"host_band_gap_eV": 6.32, "stable_charges": [3, 1, 0, -1], "further_charges_may_be_stable": true, "transition_levels": [{"charges": "+3/+1", "above_valence_band_eV": 2.29, "below_conduction_band_eV": 4.03}, {"charges": "+1/0", "above_valence_band_eV": 2.98, "below_conduction_band_eV": 3.34}, {"charges": "0/-1", "above_valence_band_eV": 3.93, "below_conduction_band_eV": 2.39}], "formation_energy_with_fermi_level_at_valence_band_top_eV": {"+3": null, "+2": -0.78, "+1": null, "0": 4.07, "-1": 8.0}, "formation_energy_with_fermi_level_in_mid_gap_eV": 4.07, "growth_for_these_energies": {"favours_the_defect": "most", "chemical_potentials_from_elements_at_0_K_eV": {"S": -0.34, "F": -4.23}, "in_equilibrium_with": ["elemental As", "solid Ca₅(AsO₄)₃F from the Materials Project", "solid As₄S₄ from the Materials Project", "solid MgO from the Materials Project", "solid CaSO₄ from the Materials Project"]}, "unpaired_electrons": {"+3": null, "+1": null, "0": 1, "-1": 0}, "capture_of_a_carrier": {"charge_before": -1, "captures": "hole", "zero_phonon_line_eV": 3.93, "relaxation_energy_eV": 1.22, "mean_phonon_energy_meV": 54, "huang_rhys_factor": null, "classical_barrier_to_nonradiative_capture_eV": null, "emission_peak_if_radiative_eV": 2.71, "emission_width_at_300_K_eV": 0.69}}, "structure": {"cell": {"a": 6.698, "b": 8.944, "c": 7.066, "beta": 113.42}, "sites": [["Ca", "4e", 0, 0.3322, 0.25], ["Mg", "4a", 0, 0, 0], ["As", "4e", 0, 0.6787, 0.25], ["O", "8f", 0.1133, 0.2151, 0.6203], ["O", "8f", 0.179, 0.438, 0.9231], ["F", "4e", 0, 0.0818, 0.25]], "relaxed_in": "r²SCAN", "starting_structure": "a measured one from the Crystallography Open Database"}, "ground_state": {"method": "r²SCAN", "program": "our DFT code", "energy_above_hull_meV_per_atom": 0, "magnetic_order": "none"}, "notes_on_the_results": {"notes": ["Aligned by the mean electrostatic potential, HSE06's valence-band top lies 0.83 eV below r²SCAN's, and its conduction-band bottom 0.39 eV above r²SCAN's, whose gap is 5.10 eV with the supercell's settings. Unless it is said below, a deep level stays put while those edges move, so its depth changes by that edge's shift.", "The formation energies and levels are from single points in our DFT code with r²SCAN, at the same k-point, on the structures that VASP relaxed: the perfect cell's and the defect's at charges of +3, +2, +1, 0 and −1. The elements' energies are our DFT code's too, as the chemical potentials are. The structures, the spins, the orbitals that decide which states count and the relaxation that follows a capture are VASP's. So are r²SCAN's own gap and band edges above, and the energy by which the perfect crystal traps a carrier, which therefore compares only roughly with the energies here.", "The level (+3/+1) takes more than one electron at once (negative U), and there the charge +2 lies 0.41 eV higher.", "At a charge of −1, it has 2 Mg at 2.19 Å and 1 Ca at 2.41 Å, where F had 2 Mg at 1.91 Å and 1 Ca at 2.24 Å. At a charge of 0, with one unpaired electron and 74% of the atoms' spin on one S, it has 2 Mg at 2.24 to 2.28 Å and 1 Ca at 2.52 Å, where F had 2 Mg at 1.91 Å and 1 Ca at 2.24 Å, and one Ca atom has moved 0.8 Å off its site. At a charge of +1, it has 1 O at 1.73 Å, where F had 2 Mg at 1.91 Å and 1 Ca at 2.24 Å (of which 1 Ca is now 2.56 Å away and 2 Mg are now 2.26 to 2.44 Å away), and lies 0.6 Å off the site. At a charge of +3, it has 2 O at 1.57 to 1.78 Å, where F had 2 Mg at 1.91 Å and 1 Ca at 2.24 Å (of which 1 Ca is now 3.07 Å away and 2 Mg are now 2.52 to 2.99 Å away), and lies 1.7 Å off the site, and one As atom has moved 1.0 Å away from the defect's site.", "At a charge of −1 the defect can capture a hole from the valence-band top, which frees 3.93 eV. The atoms then move, by 5.0 amu^½ Å in mass-weighted distance, and give 1.22 eV to phonons, so the emission peaks at 2.71 eV. Of that relaxation, 0.50 eV is the correction for the cell's size, mostly for the ions' polarisation beyond it. The motion and its forces are only those within the cell. By the forces that set off that motion, the phonons' mean energy is 54 meV. That makes the band 0.60 eV wide at half its height in the cold, and 0.69 eV at 300 K. The classical barrier to capture and the Huang–Rhys factor are too sensitive to the small forces that were left on the initial structure to be given. Any error in HSE06's gap passes into these energies. Stiff modes rule the phonons' mean energy, so a Huang–Rhys factor made from it would be a lower bound. The hole is taken from its band's edge, though by this method it first traps itself in this crystal, by 1.13 eV, which would lower the zero-phonon line by as much. In our tests in GaN, this method's emission peaks were 0.15 to 0.9 eV too low.", "F₂ and O₂ are taken as no richer than at 1000 K and 1 bar, and all else is at 0 K. With the Fermi level near enough to the valence-band top its energy is below zero, so it would form until it had pushed the Fermi level back.", "The size correction reaches 1.8 eV, so the energy at a charge of +3 is less sure. No charge more positive than +3 was calculated, though it may reach one, so a level may be missing, and the formation energy too high. Only the nearest neighbours are listed, so longer bonds may be left out. HSE06 often makes so wide a gap too narrow, by a few tenths of an eV or, in the widest, by over 2 eV, so levels may lie further from one edge or both than is given, and one just inside the true gap may be missed. The edges' error also passes into the formation energies of charged states, and of those with a shallow or localised carrier.", "At one or more charges, the potentials at the distant atoms, on which the correction for the supercell's size is aligned, disagree among themselves. So that correction is unusually uncertain there, and the values that it's likeliest to spoil aren't given.", "With two or more holes, this defect may have a lower structure than the search found, since the atoms around it can then bond or move in more ways than were tried. So the values that this is likeliest to change aren't given, and the others are for the structures that were found."]}, "run_times": {"this_property": ["Our DFT code, r²SCAN single point, 7 runs: from 9 s (16 atoms, 48 k-points) to 40 s (80 atoms, 1 k-point, spin-polarised) on 4 vCPUs, summing to 3.0 min.", "Our DFT code, HSE06 single point (16 atoms, 30 k-points): 32 s on 16 vCPUs (AMD EPYC).", "Our DFT code, r²SCAN single point with band energies (16 atoms, 120 k-points, bands at 4 k-points): 16 s on 4 vCPUs (AMD EPYC).", "Our DFT code, r²SCAN DFPT Γ-point phonons, permittivity and Born charges with their ground state (16 atoms, 48 k-points, further k-points of its own for the field's response): 23 s on 16 vCPUs (AMD EPYC).", "pydefect, finite-size charge corrections, 14 runs: 2 to 3 s each on 4 vCPUs, summing to 29 s.", "Its runs, timed or not, include those on the perfect crystal, and any on an element, but not those behind its hull of competing phases."]}}